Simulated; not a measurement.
{"formula": "WNi6Cu", "space_group": "P4/mmm", "property": "relaxed structure and formation energy", "method": {"name": "r²SCAN", "program": "dft", "known_error": "On magnetic metals in our tests, it missed measured formation enthalpies by 0.08 eV per atom and volumes by 2% on average. Its competing phases and elements may have used any of our builds. Put on one zero, their energies agreed within 0.13 meV per atom in nine of ten, but about one magnetic run in fifty ended in another state."}, "notes": ["A learned potential took the relaxation's first steps, and DFT finished it. No distortion of lower symmetry was looked for, except any that an order of spins or orbitals brings, so the crystal may be unstable against one.", "The values with spin–orbit coupling rest on a further run, with no atom moved and the spins started along c. All the others leave it out.", "The hull is built from a list of measured and predicted phases of these elements, in the same method. Most of those were relaxed by a learned potential and then loosely by DFT, which in a few left the potential's cell as it was.", "In our tests the cohesive energies of 22 transition metals missed by 0.4 eV per atom on average, and a compound carries its elements' errors in proportion.", "The states at the Fermi level are averaged over about 0.1 eV.", "A label such as Ni1 counts that element's sites, in the structure's order.", "The formation energy is relative to bcc W, ferromagnetic fcc Ni and fcc Cu.", "Our list of phases has no other structure of this formula, so none was compared."], "caution": "Some of these results are doubtful; see the notes after them.", "structure": {"cell": {"a": 3.573, "c": 6.972}, "sites": [["W", "1a", 0, 0, 0], ["Ni", "1c", 0.5, 0.5, 0], ["Ni", "1d", 0.5, 0.5, 0.5], ["Ni", "4i", 0, 0.5, 0.251], ["Cu", "1b", 0, 0, 0.5]], "relaxed_in": "r²SCAN", "before_relaxation": {"source": "a calculated one from the Alexandria database", "space_group": "P4/mmm", "cell": {"a": 3.61, "c": 7.08}, "sites": [["W", "1a", 0, 0, 0], ["Ni", "1c", 0.5, 0.5, 0], ["Ni", "1d", 0.5, 0.5, 0.5], ["Ni", "4i", 0, 0.5, 0.2502], ["Cu", "1b", 0, 0, 0.5]]}}, "values": {"formation_energy_eV_per_atom": -0.026, "energy_above_hull_meV_per_atom": 12, "cohesive_energy_eV_per_atom": 5.0, "band_gap_eV": 0.0, "states_at_fermi_level_per_eV_per_atom": 0.6, "unenhanced_sommerfeld_coefficient_mJ_per_K2_per_mol_of_atoms": 1.41, "density_g_per_cm3": 11.19, "volume_Å3_per_atom": 11.12, "magnetic_order": "ferromagnetic", "kind_of_order_is_decided_in_this_method": true, "net_moment_μB_per_formula_unit": 0.41, "formation_energy_with_spin_orbit_eV_per_atom": -0.024, "band_gap_with_spin_orbit_eV": 0.0, "states_at_fermi_level_with_spin_orbit_per_eV_per_atom": 0.6, "dimensions_of_bonding": 3, "is_polar": false, "nearest_neighbours_Å": {"Ni–Cu": 2.49, "Ni–Ni": 2.49, "W–Ni": 2.5}, "neighbours": {"W": "12 Ni (8 at 2.50 and 4 at 2.53 Å) [cuboctahedron]", "Ni1": "8 Ni at 2.50 Å and 4 W at 2.53 Å [cuboctahedron]", "Ni2": "8 Ni at 2.49 Å and 4 Cu at 2.53 Å [cuboctahedron]", "Ni3": "8 Ni (2 at 2.49, 2 at 2.50 and 4 at 2.53 Å), 2 Cu at 2.49 Å and 2 W at 2.50 Å [cuboctahedron]", "Cu": "12 Ni (8 at 2.49 and 4 at 2.53 Å) [cuboctahedron]"}, "shortest_distances_of_other_pairs_Å": {"W–Cu": 3.49, "W–W": 3.57, "Cu–Cu": 3.57}, "lowest_mixture_of_other_formulas": [{"formula": "WNi4", "space_group": "I4/m", "share_of_atoms": 0.625, "formation_energy_eV_per_atom": -0.061, "structure_is_from": "the Materials Project"}, {"formula": "Ni", "share_of_atoms": 0.25}, {"formula": "Cu", "share_of_atoms": 0.125}], "energy_above_that_mixture_meV_per_atom": 12}, "notes_on_the_results": {"notes": ["The relaxed crystal is itself among the listed phases, one from Alexandria.", "DFT often gives a metal weak moments that the real one lacks, so this one's may not be real."]}, "run_times": {"relaxation_and_ground_state": ["The learned potential PET-OMat, first guess at the structure, which DFT may not use (8 atoms): 9 s on 4 vCPUs (AMD EPYC).", "r²SCAN single point, 11 runs: from 5 s (8 atoms, 384 k-points, light settings) to 84 s (16 atoms, 196 k-points, spin-polarised, light settings) on 4 vCPUs, summing to 5.8 min.", "r²SCAN single point, 2 runs (spin-polarised, light settings): 7 s (8 atoms, 500 k-points) and 26 s (16 atoms, 250 k-points) on 16 vCPUs (AMD EPYC).", "r²SCAN relaxation (8 atoms, 432 k-points, spin-polarised, 5 steps): 68 s on 4 vCPUs (AMD EPYC 7R32).", "r²SCAN single point with band energies (8 atoms, 968 k-points, bands at 233 k-points, spin-polarised): 54 s on 4 vCPUs (AMD EPYC).", "r²SCAN single point with density of states (8 atoms, 216 k-points, 1,728-point k-mesh for the density of states, spin-polarised): 33 s on 4 vCPUs (Intel Xeon Platinum 8175M).", "r²SCAN+SOC single point with density of states (8 atoms, 216 k-points, 1,728-point k-mesh for the density of states): 9.3 min on 4 vCPUs (Intel Xeon Platinum 8259CL).", "Together these used 80 vCPU-minutes."]}}